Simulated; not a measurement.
{"formula": "Ba3Ni", "space_group": "Cmcm", "property": "electric field gradients and quadrupole couplings", "method": {"name": "r²SCAN+rVV10", "program": "our DFT code", "known_error": "In our tests on 74 crystals, 83 quadrupole couplings of various elements lay typically 10% from the measured ones, and within 25% four times in five, though small ones can be far off."}, "notes": ["The gradients are for atoms at rest. Vzz is the tensor's principal value of largest size. A coupling is the size of eQVzz/h, for the isotope's tabulated quadrupole moment Q (Stone, IAEA, INDC(NDS)-0833, 2021). A site's number counts its element's sites in the structure's order.", "The gradient at Ni is less sure than the known error says. In our repeats of gradients over 0.3 × 10²¹ V/m² that passed our other checks, our DFT code's and VASP's sizes differed by over a quarter at 17 of 48 sites of Ni and 12 of 44 of Ir, against 4% of all others."], "caution": "Some of these results are doubtful; see the notes after them.", "values": {"sites": {"Ba1": {"Vzz_1e21_V_per_m2": 2.6, "asymmetry": 0.52, "Vzz_axis": "along c", "isotope": "137Ba", "quadrupole_coupling_size_MHz": 14.8, "highest_NQR_line_MHz": 7.74}, "Ba2": {"Vzz_1e21_V_per_m2": 3.72, "asymmetry": 0.14, "Vzz_axis": "at 80° to its shortest bond (to Ni)", "isotope": "137Ba", "quadrupole_coupling_size_MHz": 21.2, "highest_NQR_line_MHz": 10.6}, "Ni": {"Vzz_1e21_V_per_m2": -5.03, "asymmetry": 0.41, "isotope": "61Ni", "quadrupole_coupling_size_MHz": 19.7, "highest_NQR_line_MHz": 10.1}}}, "structure": {"cell": {"a": 4.224, "b": 14.591, "c": 11.185}, "sites": [["Ba", "4c", 0, 0.1035, 0.25], ["Ba", "8f", 0, 0.3546, 0.0797], ["Ni", "4c", 0, 0.7463, 0.25]], "relaxed_in": "r²SCAN+rVV10", "starting_structure": "a calculated one from the Alexandria database"}, "ground_state": {"method": "r²SCAN+rVV10", "program": "our DFT code", "energy_above_hull_meV_per_atom": 106, "magnetic_order": "none"}, "notes_on_the_results": {"notes": ["At Ni, a coarser mesh of k-points may change the gradient by up to a quarter, or by 0.04 × 10²¹ V/m² where it is small.", "The remaining notes are on the crystal's structure and ground state.", "Another structure of this formula, one from Alexandria in space group Cmmm, lies 5 meV per atom below the crystal."]}, "run_times": {"this_property": ["Our DFT code, r²SCAN+rVV10 single point with electric field gradients, 2 runs (8 atoms): 29 s (600 k-points) and 59 s (1,176 k-points) on 16 vCPUs (Intel Xeon)."]}}